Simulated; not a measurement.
{"formula": "La0.5Ca0.5Mg2Ni9", "space_group": "R-3m", "property": "random alloy", "of": {"alloy": "La1-xCaxMg2Ni9", "x": 0.5}, "method": {"name": "r²SCAN on a special quasirandom cell of 120 atoms, at 0 K and without the entropy of mixing", "program": "The DFT code, and icet 4.0 for the arrangement", "known_error": "We have no test on such alloys, and in our tests on eight alloys of two metals, the mixing energy missed the measured or fitted one by 17 meV per atom on average, and by 48 in Cu–Au."}, "notes": ["In our tests two codes' mixing energies differed by up to 1.3 meV per atom, which here would be 0.06 eV in the interaction parameter.", "In our tests on metals, r²SCAN made strong magnets' moments 14% too large on average, and gave moments to many that have no magnetic order, which can also shift a mixing energy.", "The cell has only 10 shared sites, so it is a rough stand-in for a random alloy."], "values": {"mixing_energy_meV_per_atom": 0.9, "interaction_parameter_eV_per_shared_site": 0.043, "formation_energy_eV_per_atom": -0.159, "net_spin_moment_μB_per_atom": 0.29, "mean_sizes_of_spin_moments_in_atomic_spheres_μB": {"La": 0.06, "Ni": 0.46}, "density_g_per_cm3": 6.97, "volume_Å3_per_atom": 13.23, "volume_above_vegards_law_percent": 0.0}, "structure": {"cell": {"a": 4.844, "c": 23.433}, "sites": [[{"La": 0.5, "Ca": 0.5}, "3a", 0, 0, 0], ["Mg", "6c", 0, 0, 0.1443], ["Ni", "3b", 0, 0, 0.5], ["Ni", "6c", 0, 0, 0.3337], ["Ni", "18h", 0.1653, 0.8347, 0.2485]], "relaxed_in": "r²SCAN", "starting_structure": "one between the relaxed LaMg2Ni9 and CaMg2Ni9, both begun in the structure of LaMg2Ni9, which is a measured one from the Crystallography Open Database"}, "ground_state": {"method": "r²SCAN", "program": "dft", "energy_above_hull_meV_per_atom": 5}, "notes_on_the_results": {"notes": ["Among measured and predicted phases the hull is of CaMg2Ni9 (R-3m), LaNi5 (P6/mmm) and MgNi2 (P6_3/mmc), and lies 4 meV per atom below the end members in this structure, from which the mixing energy is taken.", "The mixing energy takes the end members on the cell's own k-points, and would be 0.9 meV per atom with them on their usual meshes. In our tests on small cells of metals, the k-points left errors of up to 4 meV per atom in the mixing energy.", "The cell's spins were started in the ferromagnetic order that was found for CaMg2Ni9, but any on La as they lie in LaMg2Ni9. No other start was tried, so a lower state may exist, and a real alloy's spins may be disordered. The mixing energy is taken from each end member's own lowest state, which for LaMg2Ni9 is ferromagnetic.", "The structure is the supercell's average, in LaMg2Ni9's symmetry, and the atoms lie up to 0.04 Å from its sites. A learned potential took the relaxation's first steps, and DFT finished it.", "The formation energy is relative to fcc Ca, double hcp La, hcp Mg and ferromagnetic fcc Ni."]}, "run_times": {"this_property": ["The learned potential PET-OMat, first guess at the structure, which DFT may not use, 2 runs (12 atoms): 8 to 10 s each on 4 vCPUs (Intel Xeon).", "r²SCAN single point, 3 runs (12 atoms): from 12 s (64 k-points, spin-polarised) to 21 s (256 k-points, spin-polarised, light settings) on 4 vCPUs (AMD EPYC), summing to 45 s.", "r²SCAN single point, 7 runs (spin-polarised): from 12 s to 47 s (both of those: 24 atoms, 128 k-points, light settings) on 16 vCPUs (AMD EPYC), summing to 2.7 min.", "r²SCAN relaxation, 3 runs (spin-polarised, 5 steps): from 11 s (12 atoms, 256 k-points) to 20 s (24 atoms, 128 k-points) on 16 vCPUs (AMD EPYC), summing to 51 s.", "r²SCAN single point, 4 runs (12 atoms, 256 k-points, spin-polarised, light settings): 41 s to 2.3 min each on 4 vCPUs (AMD EPYC), summing to 4.5 min.", "r²SCAN single point, 5 runs (spin-polarised, light settings): from 19 s (24 atoms, 128 k-points) to 3.0 min (12 atoms, 256 k-points) on 16 vCPUs (AMD EPYC), summing to 5.6 min.", "r²SCAN single point with band energies (12 atoms, 784 k-points, bands at 154 k-points, spin-polarised): 26 s on 16 vCPUs (AMD EPYC).", "r²SCAN single point, 8 runs (12 atoms): from 13 s to 32 s (both of those: 256 k-points, spin-polarised, light settings) on 4 vCPUs, summing to 2.4 min.", "r²SCAN single point, 11 runs (spin-polarised): from 10 s (12 atoms, 256 k-points, light settings) to 92 s (12 atoms, 640 k-points) on 16 vCPUs, summing to 6.0 min.", "r²SCAN single point (120 atoms, 64 k-points, spin-polarised): 16 min on 32 vCPUs (AMD EPYC).", "r²SCAN relaxation, 3 runs (spin-polarised): from 12 s (12 atoms, 256 k-points, 5 steps) to 48 s (24 atoms, 128 k-points, 4 steps) on 16 vCPUs, summing to 1.8 min.", "r²SCAN relaxation (120 atoms, 32 k-points, spin-polarised, 4 steps): 18 min on 32 vCPUs (Intel Xeon).", "r²SCAN single point with band energies (12 atoms, 784 k-points, bands at 154 k-points, spin-polarised): 25 s on 16 vCPUs (AMD EPYC).", "The learned potential PET-OMat, relaxations of the shaken end members, with the choice of their supercell (120 atoms): 50 s on 4 vCPUs (AMD EPYC).", "icet and the learned potential PET-OMat, search for a special quasirandom structure, and its relaxation to start DFT from (120 atoms): 31 s on 4 vCPUs (AMD EPYC).", "Together these used 23 vCPU-hours.", "Its runs, timed or not, include those on its pure end members."]}}